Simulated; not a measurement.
{"formula": "PrGdCu2O2Se2", "space_group": "P4mm", "property": "effective masses", "method": {"name": "r²SCAN without spin–orbit coupling or phonons, as the bare bands' conductivity masses, averaged over each edge's carriers at 300 K", "program": "Our DFT code and BoltzTraP2 26.3.1", "known_error": "We have no test on magnets, whose masses depend strongly on the functional."}, "notes": ["A carrier's mass is the harmonic mean over directions.", "The distance to the next band is the least at one k-point, among the states within 0.1 eV of the edge.", "Spin–orbit coupling on its heavy atoms can change the masses markedly.", "Real 4f levels, which are left out, can lie within the gap, and then take the place of a band edge.", "The moments are held in their order, which a real crystal may have lost at 300 K. Another order, even of nearly the same energy, can halve or double a heavy mass.", "The remaining notes are on the crystal's structure and ground state.", "Pr is calculated as trivalent, with its 4f electrons held in the core, so their moment and levels are left out. Its PAW file is pslibrary's, regenerated with an added f projector that was set by agreement with VASP.", "r²SCAN binds monovalent Cu in oxides too weakly against divalent Cu and the metal, by about 0.1 eV for each Cu atom in our test against measurement. So it makes Cu₂O unstable against CuO and Cu, though the real one is stable. Pr's filled 4f level can really lie above the anions' bands, and narrow the gap greatly.", "The gap in r²SCAN is typically 20 to 30% too narrow, by our tests.", "r²SCAN can choose the wrong magnetic order, or give one to a crystal that really has none."], "values": {"electron_mass_mₑ": 0.33, "electron_masses_by_direction_mₑ": {"in the ab plane": 0.29, "along c": 0.45}, "electron_density_of_states_mass_mₑ": 0.31, "effective_density_of_conduction_states_at_300_K_per_cm3": 4.4e+18, "distance_to_the_next_conduction_band_of_its_spin_eV": 0.3, "hole_mass_mₑ": 0.93, "hole_masses_by_direction_mₑ": {"in the ab plane": 0.68, "along c": 3.5}, "hole_density_of_states_mass_mₑ": 2.3, "effective_density_of_valence_states_at_300_K_per_cm3": 8.9e+19, "distance_to_the_next_valence_band_of_its_spin_eV": 0.0}, "structure": {"cell": {"a": 3.97, "c": 8.774}, "sites": [["Pr", "1a", 0, 0, 0], ["Gd", "1b", 0.5, 0.5, 0.2712], ["Cu", "2c", 0.5, 0, 0.6347], ["O", "2c", 0.5, 0, 0.1449], ["Se", "1a", 0, 0, 0.4634], ["Se", "1b", 0.5, 0.5, 0.8112]], "relaxed_in": "r²SCAN", "starting_structure": "a calculated one from the Open Quantum Materials Database"}, "ground_state": {"method": "r²SCAN", "program": "our DFT code", "energy_above_hull_meV_per_atom": 3, "magnetic_order_without_the_4f_moments_of_Pr": "antiferromagnetic"}, "notes_on_the_results": {"notes": ["Two bands of one spin meet at the valence top, to within 5 meV.", "The magnetic cell is twice as large as the crystal's primitive cell. That folds the bands, so the next band can be the same one, brought from another wavevector."]}, "run_times": {"this_property": ["Our DFT code, r²SCAN single point with band energies, 6 runs (16 atoms, 150 k-points, spin-polarised): from 32 s (bands at 30 k-points) to 3.4 min (bands at 320 k-points) on 16 vCPUs (Intel Xeon), summing to 14 min.", "Our DFT code, r²SCAN single point with band energies (16 atoms, 150 k-points, bands at 1 k-point, spin-polarised): 75 s on 4 vCPUs (Intel Xeon).", "BoltzTraP2, band interpolation and Boltzmann transport (16 atoms, 10 bands, 570 irreducible k-points): 18 s on 4 vCPUs (AMD EPYC).", "Together these used 3.8 vCPU-hours."]}}